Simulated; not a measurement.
{"formula": "LiSr3SbO6", "space_group": "R-3c", "property": "Seebeck coefficient against doping and temperature", "of": {"carriers": "electrons"}, "method": {"name": "Boltzmann equation at a constant relaxation time, on r²SCAN's bands with spin–orbit coupling", "program": "The DFT code and BoltzTraP2 26.3.1", "known_error": "In our only tests with gaps over 1 eV in r²SCAN, on three oxides and TiCoSb, whose gaps reach 2.2 eV, it fell short of all 14 measured coefficients, typically by a third."}, "notes": ["BoltzTraP2 interpolated the bands from 118 k-points that symmetry leaves distinct, and misses further points near the edges by about 2 meV.", "Each mass is that of one parabolic band with as many electrons and the same conductivity or Seebeck coefficient.", "The values without an axis are for grains of all orientations side by side.", "While one sign of carrier conducts, the coefficient depends on how the relaxation time changes with energy, and not on its length. The second set of values has scattering in proportion to the density of states, which in doped crystals missed measurements by more, nearly always falling short, and sometimes had the wrong sign.", "The highest power factor is sought among the dopings of 10¹⁷ to 10²¹ per cm³ that give the coefficient the carriers' own sign, and leave the Fermi level within 0.5 eV of the gap.", "Doping only moves the Fermi level in the static crystal's bands, which is crude at 10²¹ per cm³. Phonon drag and polarons are left out, and whether the crystal can be so doped or so heated isn't calculated.", "The remaining notes are on the crystal's structure and ground state.", "The gap in r²SCAN is typically 20 to 30% too narrow, by our tests."], "caution": "Some of these results are doubtful; see the notes after them.", "values": {"net_doping_per_cm3": [1e+18, 1e+19, 1e+20, 1e+21], "seebeck_coefficient_microvolt_per_K": {"300 K": [-384, -195, -60, null], "600 K": [-474, -279, -111, null], "900 K": [-528, -332, -151, null]}, "seebeck_coefficient_with_scattering_by_density_of_states_microvolt_per_K": {"300 K": [-333, -152, -36, null], "600 K": [-423, -231, -73, null], "900 K": [-475, -280, -105, null]}, "seebeck_coefficient_by_axis_microvolt_per_K": {"a": {"300 K": [-383, -195, -59, null], "600 K": [-474, -279, -110, null], "900 K": [-527, -331, -150, null]}, "c": {"300 K": [-384, -196, -60, null], "600 K": [-475, -281, -112, null], "900 K": [-530, -334, -153, null]}}, "conductivity_over_relaxation_time_1e18_per_ohm_m_s": {"300 K": [0.065, 0.64, 6.0, null], "600 K": [0.062, 0.62, 5.9, null], "900 K": [0.06, 0.59, 5.7, null]}, "conductivity_over_relaxation_time_by_axis_1e18_per_ohm_m_s": {"a": {"300 K": [0.063, 0.62, 5.8, null], "600 K": [0.06, 0.6, 5.6, null], "900 K": [0.058, 0.57, 5.4, null]}, "c": {"300 K": [0.068, 0.68, 6.4, null], "600 K": [0.066, 0.66, 6.3, null], "900 K": [0.064, 0.64, 6.1, null]}}, "fermi_level_above_the_conduction_band_bottom_eV": {"300 K": [-0.05, 0.02, 0.17, null], "600 K": [-0.15, -0.03, 0.16, null], "900 K": [-0.28, -0.1, 0.14, null]}, "conductivity_mass_in_electron_masses": {"300 K": [0.44, 0.44, 0.47, null], "600 K": [0.45, 0.46, 0.48, null], "900 K": [0.47, 0.47, 0.5, null]}, "seebeck_mass_in_electron_masses": {"300 K": [0.42, 0.43, 0.44, null], "600 K": [0.43, 0.43, 0.44, null], "900 K": [0.44, 0.44, 0.44, null]}, "highest_power_factor_over_relaxation_time_1e10_W_per_m_K2_s": {"300 K": 2.7, "600 K": 7.3, "900 K": 13}, "doping_at_that_power_factor_per_cm3": {"300 K": 3e+19, "600 K": 7e+19, "900 K": 1e+20}, "seebeck_coefficient_at_that_power_factor_microvolt_per_K": {"300 K": -130, "600 K": -134, "900 K": -139}, "gap_of_these_bands_eV": 4.06}, "structure": {"cell": {"a": 9.785, "c": 11.204}, "sites": [["Li", "6a", 0, 0, 0.25], ["Sr", "18e", 0.3517, 0, 0.25], ["Sb", "6b", 0, 0, 0], ["O", "36f", 0.0236, 0.1757, 0.3953]], "relaxed_in": "r²SCAN", "starting_structure": "a calculated one from the Materials Project"}, "ground_state": {"method": "r²SCAN", "program": "dft", "energy_above_hull_meV_per_atom": 0, "magnetic_order": "none"}, "notes_on_the_results": {"notes": ["The bands have a gap of 4.06 eV, against a gap of 4.06 eV without spin–orbit coupling.", "Within 0.3 eV of their bottom, the conduction bands have minima at Γ (one valley).", "A null Seebeck coefficient at one doping is where the Fermi level would lie over 0.5 eV beyond the gap, which wasn't calculated."]}, "run_times": {"this_property": ["r²SCAN+SOC single point with band energies, 3 runs (22 atoms, 32 k-points): from 25 s (bands at 22 k-points) to 89 s (bands at 113 k-points) on 16 vCPUs (Intel Xeon), summing to 2.4 min.", "BoltzTraP2, band interpolation and Boltzmann transport (22 atoms, 19 bands, 118 irreducible k-points): 3 s on 4 vCPUs (AMD EPYC).", "BoltzTraP2, band interpolation and search for valleys (22 atoms, 19 bands, 118 irreducible k-points): 2 s on 4 vCPUs (AMD EPYC).", "Together these used 39 vCPU-minutes."]}}